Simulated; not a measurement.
{"film": "amorphous In–Zn oxide (In:Zn = 2:1)", "defect": "one H in an oxygen vacancy", "method": "Plane-wave PAW DFT in VASP 6.6.1, with the potentials In_d, Ga_d_GW, Zn, O and H, at 450 eV, in a periodic amorphous cell of about 72 metal atoms, made self-consistent at the one k-point (¼, ¼, ¼). Each run begins with a rough one in PBEsol, which in a charged cell gives a BRMIX warning, as it starts from neutral atoms. Every run is a single point at a structure that r²SCAN relaxed in our DFT code, in a cell that a learned potential had quenched. A defect's structure is a minimum from a search about one site. It needn't be the lowest there, nor its charge the stable one. The cell has one defect for about 100 O, and a uniform background cancels any charge. Its O are matched to the perfect film's by the least movement, which also names any vacant site, and a distance from the defect is from the nearest of that site and its H. r²SCAN and LAK are meta-GGAs, and HSE06 is a screened hybrid. A shift is a core electron's binding energy, as XPS sees it, less its element's mean in the perfect cell. An initial-state shift has no hole, and is that of the depth of r²SCAN's 1s level, for the metals too. A shift with the hole comes from the cost in total energy of taking an electron from one atom's O 1s, In 3d, Ga 2p or Zn 2p shell and out of the cell, while the valence electrons relax, without spin, and the atoms and the other core electrons are held. That cost less the 1s level's depth is set against its mean over eight O, or two atoms of that metal, drawn at random from the perfect cell, and the difference is added to the initial-state shift. A defect's cell is aligned with the perfect one on the levels of the half of the atoms that lie furthest from the defect. The atoms described are any hydroxyl's O, the nearest metal to any H on metal and, where electrons are trapped, the nearby metal or pair of metals whose spheres gain most s electrons in r²SCAN. Beside an H, those must also match the metals that hold the electrons in our DFT code. If that leaves no O or no metal, the most changed one is added, which is that within 4 Å whose 1s level the defect moves most, up or down. In, Ga and Zn count as bonded to O within 2.65, 2.35 and 2.5 Å, and to H within 2.45, 2.2 and 2.25, and H to O within 1.3.", "film's_making": "The film is modelled by 8 cubic, periodic and stoichiometric cells of 168 atoms, with no surface and no hydrogen of their own. A learned potential cooled each from a melt, at 30 K/ps from 1,900 to 700 K, at no pressure. Most compositions were cooled more slowly, but those like this one then tend to crystallise. r²SCAN relaxed the cells to zero pressure, though a cube keeps a shear stress of about 1 GPa, and aged them: it put a vacancy (neutral, and +2) or a proton at each O, or a hydride beside each metal atom, relaxed, undid that and relaxed again, and kept any form that was over 0.04 eV lower with no O–O or metal–metal bond. A wider search can still find lower ones. A sputtered or ALD film isn't made so, and its structure may differ.", "known_errors": "An initial-state shift can have the wrong sign beside a defect: in our first 450 or so defects, r²SCAN's hole added 0.4 to 1.0 eV at a hydroxyl, and took 0.3 to 1.0 eV from a metal with trapped electrons, 0.2 ± 0.1 from a hydride's metal and 0.1 ± 0.2 from an O beside a vacancy. Beside a charged defect that was alone, with no free carriers, the shifts would be roughly 0.2 eV higher for each positive charge and lower for each negative one, which can be 100% of them, and that isn't added. The few drawn atoms leave the zero of the shifts with a hole unsure by about 0.04 eV, or 8% of a shift of 0.5 eV. In five defects' cells, a cutoff of 600 eV or four k-points moved r²SCAN's shifts by at most 0.01 eV, or 2% of their mean size. Between gases, such shifts were within about 5% of those of PySCF with all electrons, though each metal had only two or three gases. No larger cell was tried, and no second code has repeated a film.", "lab_check": "Against hydroxyls' measured O 1s shifts in eight crystalline hydroxides and oxyhydroxides, r²SCAN's were 14% (0.16 eV) off on average, mostly too small, which passes our bar of 25%. LAK's and HSE06's were 12% off. In amorphous InGaZnO₄, ZnGa₂O₄ and ZnAl₂O₄, seven separations of O 1s from a metal's line, less the same in that metal's own oxide, were 92% (0.23 eV) off in r²SCAN, which misses that bar, though the sources themselves scatter by 0.1 to 0.3 eV. The shifts of metal–metal bonds in GaSe and InSe had the right sign and were 33% too small, but are too few for a test. No shift at a vacancy or a hydride was checked.", "series": "XPS shifts: single H atoms in oxygen vacancies in amorphous In–Zn oxide (In:Zn = 2:1)", "cell": {"name": "cell 4, site 82", "atoms_with_no_defect": "In48 Zn24 O96", "side_Å": 13.02, "film's_density_g/cm³": 6.48}, "charge": "−1", "hydrogen_is": "H on metal", "metals_about_the_vacant_site_in_the_perfect_film": "In2Zn2", "atoms_within_4_Å_of_the_defect_or_described_below,_by_their_numbers_in_this_cell,_xyz_in_Å": "the vacant site: 1.22 1.90 -3.80; H 167: 0.00 0.00 0.00; Zn 59: 0.07 1.56 0.57; In 20: 0.08 1.36 -5.06; In 12: -1.64 -0.82 0.29; In 9: 3.16 1.35 -4.04; Zn 56: -0.52 1.84 -2.41; O 150: 0.46 0.15 -2.31; O 98: 2.23 -0.08 0.94; O 139: -1.91 1.36 0.88; In 31: 2.23 -0.29 -1.26; O 161: -0.23 -1.91 1.73; O 157: 3.16 1.72 -1.86; O 129: -1.25 -2.39 -1.11; O 133: 0.36 2.82 -0.89; In 7: 0.95 -0.27 2.91; O 96: 0.96 1.86 2.26; Zn 53: 2.27 3.28 -1.11; O 125: -1.68 0.55 -3.70; O 163: -1.61 3.33 -3.13; O 119: 0.12 2.91 6.33; O 120: 3.23 -0.62 -3.20; In 18: -1.14 -1.28 -2.89; O 74: 1.74 -2.46 -1.60; O 162: 2.56 3.82 -6.41; O 121: -3.36 -0.60 -0.99; O 80: 3.88 1.07 -6.05; O 117: -0.05 -0.27 -6.35; In 29: 0.65 4.79 -5.92; O 108: -2.95 -0.94 1.98; O 130: -1.01 -0.14 3.70; Zn 52: 3.19 -1.74 1.53; O 72: 0.45 5.77 -4.08", "about_this_form": ["This form is a minimum in r²SCAN, but not in HSE06. Relaxing it in HSE06 in our DFT code led to another structure, with a move of 0.8 Å and a formation energy about 0.2 eV lower. All values here, HSE06's included, are at r²SCAN's structure.", "In r²SCAN this form's highest filled level lies over the conduction edge or within 0.3 eV of it, so in a larger cell the band may take its electrons.", "Its H is bonded as at charge +1, and metals nearby trap the two further electrons. Except in Ga-rich films with no In, such forms nearly always lie over their site's form at +1 in HSE06, even with the Fermi level at the conduction edge."], "atoms": [{"line": "O 1s of atom 150", "is": "the most changed O within 4 Å", "neighbours_(and_how_many_O_each_metal_has)": "Zn at 1.96 Å (4 O), In at 2.10 Å (6 O), In at 2.22 Å (5 O)", "from_the_defect_Å": 2.36, "in_the_perfect_film": "Zn at 2.07 Å (4 O), Zn at 2.10 Å (5 O), In at 2.17 Å (6 O), In at 2.32 Å (6 O)", "moved_from_there_Å": 1.25, "initial-state_shift_in_r²SCAN_eV": -0.83, "of_which_the_change_from_the_perfect_film_eV": -0.7, "shift_with_the_hole_eV": {"r²SCAN": -1.08, "LAK": -1.14, "HSE06": -1.15}}, {"line": "Zn 2p of atom 59", "is": "the nearest metal to an H on metal", "neighbours": "O at 1.94, 1.95 and 2.01 Å; H at 1.66 Å; nearest metal In at 2.94 Å", "from_the_defect_Å": 1.66, "in_the_perfect_film": "O at 1.95, 1.96, 2.01 and 2.07 Å; nearest metal Zn at 2.89 Å", "moved_from_there_Å": 0.2, "initial-state_shift_in_r²SCAN_eV": 0.37, "of_which_the_change_from_the_perfect_film_eV": 0.37, "shift_with_the_hole_eV": {"r²SCAN": 0.0, "LAK": -0.07, "HSE06": -0.02}}, {"line": "In 3d of atom 20", "is": "a metal with a share of the trapped electrons", "neighbours": "O at 2.08, 2.25, 2.36 and 2.49 Å; nearest metal Zn at 2.76 Å", "from_the_defect_Å": 1.8, "in_the_perfect_film": "O at 2.04, 2.07, 2.16, 2.21 and 2.24 Å; nearest metal Zn at 2.82 Å", "moved_from_there_Å": 0.33, "s_electrons_gained_in_r²SCAN": 0.14, "initial-state_shift_in_r²SCAN_eV": 0.46, "of_which_the_change_from_the_perfect_film_eV": 0.54, "shift_with_the_hole_eV": {"r²SCAN": -0.31, "LAK": -0.31, "HSE06": -0.34}}, {"line": "In 3d of atom 9", "is": "a metal with a share of the trapped electrons", "neighbours": "O at 2.14, 2.16, 2.21 and 2.26 Å; nearest metal In at 3.22 Å", "from_the_defect_Å": 2.03, "in_the_perfect_film": "O at 2.12, 2.15, 2.19, 2.21 and 2.22 Å; nearest metal In at 3.20 Å", "moved_from_there_Å": 0.23, "s_electrons_gained_in_r²SCAN": 0.09, "initial-state_shift_in_r²SCAN_eV": 0.34, "of_which_the_change_from_the_perfect_film_eV": 0.39, "shift_with_the_hole_eV": {"r²SCAN": -0.4, "LAK": -0.44, "HSE06": -0.39}}], "other_atoms_within_4_Å": {"columns": "the atom (and its neighbours), its distance from the defect in Å, its initial-state shift in r²SCAN, and the change in that from the perfect film, in eV", "rows": ["In 12 (5 O and 1 H, was 6 O) 1.85 -0.10 0.07", "Zn 56 (4 O, was 5 O) 2.23 0.44 0.63", "O 98 (In3Zn) 2.42 0.11 0.01", "O 139 (In2Zn2) 2.50 -0.28 -0.23", "In 31 (6 O) 2.58 0.03 -0.09", "O 161 (In4) 2.59 -0.34 -0.13", "O 157 (In2Zn2) 2.74 0.06 0.14", "O 129 (In3) 2.91 -0.25 -0.01", "O 133 (Zn4) 2.98 0.33 0.38", "In 7 (6 O) 3.07 0.20 0.10", "O 96 (In2Zn3) 3.08 -0.07 0.04", "Zn 53 (4 O) 3.19 -0.01 0.17", "O 125 (In3Zn) 3.20 -0.27 -0.34", "O 163 (InZn2) 3.24 -0.09 0.06", "O 119 (In4) 3.26 0.03 -0.05", "O 120 (In4) 3.27 -0.24 -0.01", "In 18 (5 O, was 4 O) 3.36 -0.04 -0.33", "O 74 (In4) 3.41 -0.06 -0.03", "O 162 (In3) 3.50 -0.18 0.05", "O 121 (In2Zn) 3.56 -0.20 -0.09", "O 80 (In2Zn) 3.58 -0.14 0.02", "O 117 (In2Zn) 3.59 -0.21 -0.09", "In 29 (5 O) 3.64 0.20 0.02", "O 108 (In4) 3.68 0.04 0.08", "O 130 (In4) 3.84 -0.04 -0.09", "Zn 52 (5 O) 3.94 0.24 0.03", "O 72 (In3) 3.96 0.54 -0.04"]}, "initial-state_shifts_in_r²SCAN_of_the_cell's_95_O": {"mean_change_from_the_perfect_film_of_the_20_within_4_Å_eV": -0.05, "greatest_eV": {"here": 0.57, "at_the_same_sites_in_the_perfect_film": 0.6}, "number_over_+0.8_eV": {"here": 0, "at_the_same_sites_in_the_perfect_film": 0}}, "rough_addition_to_the_shifts_beside_the_defect_if_it_were_alone,_with_no_background_or_free_carriers,_as_a_point_charge_in_the_film's_calculated_static_permittivity_eV": -0.18, "mean_seconds_for_one_hole_on_16_vCPUs,_with_the_last_two_starting_from_r²SCAN's_orbitals": {"the start in PBEsol": 216, "r²SCAN": 416, "LAK": 464, "HSE06": 2119}, "run_times": ["r²SCAN ground state, with core levels and field gradients, in VASP, 2 runs (168 atoms): 532 to 707 s each on 16 vCPUs (AMD EPYC, Intel Xeon).", "single points with a core hole in r²SCAN, then LAK, then HSE06, in VASP, 4 runs (168 atoms): 2,826 to 3,553 s each on 16 vCPUs (AMD EPYC, Intel Xeon).", "LAK ground state, with core levels and field gradients, in VASP (168 atoms): 873 s on 16 vCPUs (Intel Xeon).", "HSE06 ground state, with core levels and field gradients, in VASP (168 atoms): 2,290 s on 16 vCPUs (Intel Xeon)."]}